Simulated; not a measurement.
{"formula": "Rb4Mo5O15(SeO3)2·2H2O", "space_group": "C2", "property": "effective masses", "method": {"name": "r²SCAN without spin–orbit coupling or phonons, as the bare bands' conductivity masses, averaged over each edge's carriers at 300 K", "program": "The DFT code and BoltzTraP2 26.3.1"}, "notes": ["A carrier's mass is the harmonic mean over directions.", "The distance to the next band is the least at one k-point, among the states within 0.1 eV of the edge.", "A density-of-states mass gives the effective density of states at 300 K, and can lie under the conductivity mass where a band isn't parabolic.", "Values are capped at 50 mₑ. A heavier mass is only rough, and the interpolation's noise can make it far too light.", "Coordinates of k are in the reciprocal axes of the conventional cell.", "The remaining notes are on the crystal's structure and ground state.", "In a wide-gap oxide of Ti, V, Nb, Ta, Mo or W, the gap in r²SCAN is typically 0 to 15% below the measured edge of absorption, by our tests."], "caution": "Some of these results are doubtful; see the notes after them.", "structure": {"cell": {"a": 19.811, "b": 10.281, "c": 12.183, "beta": 108.85}, "sites": [["Rb", "4c", 0.0123, 0, 0.2465], ["Rb", "4c", 0.1734, 0.8053, 0.7696], ["Rb", "4c", 0.1805, 0.2109, 0.9186], ["Rb", "4c", 0.1881, 0.761, 0.4149], ["Mo", "2a", 0, 0.3381, 0], ["Mo", "2b", 0, 0.6374, 0.5], ["Mo", "4c", 0.0986, 0.8454, 0.0408], ["Mo", "4c", 0.0991, 0.127, 0.5609], ["Mo", "4c", 0.1444, 0.4432, 0.629], ["Mo", "4c", 0.1464, 0.5338, 0.1071], ["H", "4c", 0.1903, 0.2035, 0.2253], ["H", "4c", 0.1638, 0.2747, 0.3754], ["H", "4c", 0.193, 0.0675, 0.1739], ["H", "4c", 0.1975, 0.395, 0.3369], ["Se", "4c", 0.0074, 0.6193, 0.83], ["Se", "4c", 0.0196, 0.3575, 0.3377], ["O", "2a", 0, 0.894, 0], ["O", "2b", 0, 0.0853, 0.5], ["O", "4c", 0.0339, 0.2355, 0.9197], ["O", "4c", 0.0419, 0.7406, 0.4315], ["O", "4c", 0.0552, 0.311, 0.6296], ["O", "4c", 0.056, 0.5109, 0.9321], ["O", "4c", 0.0568, 0.7542, 0.8582], ["O", "4c", 0.0594, 0.4659, 0.446], ["O", "4c", 0.0596, 0.6658, 0.1158], ["O", "4c", 0.0711, 0.2254, 0.3797], ["O", "4c", 0.0765, 0.5801, 0.633], ["O", "4c", 0.081, 0.4002, 0.1216], ["O", "4c", 0.1167, 0.064, 0.6991], ["O", "4c", 0.1297, 0.9056, 0.1805], ["O", "4c", 0.1303, 0.9549, 0.9637], ["O", "4c", 0.1363, 0.0136, 0.4954], ["O", "4c", 0.1635, 0.7028, 0.0531], ["O", "4c", 0.1651, 0.268, 0.588], ["O", "4c", 0.1862, 0.4382, 0.7752], ["O", "4c", 0.1969, 0.159, 0.1587], ["O", "4c", 0.1902, 0.5487, 0.254], ["O", "4c", 0.2017, 0.5269, 0.5757], ["O", "4c", 0.2048, 0.4467, 0.0581], ["O", "4c", 0.2061, 0.3038, 0.3581]], "relaxed_in": "r²SCAN", "starting_structure": "a measured one from the Crystallography Open Database"}, "values": {"electron_mass_mₑ": "over 50", "electron_masses_by_direction_mₑ": {"along b": "over 50", "at 7° from a": "over 50", "at 7° from the normal to the ab plane": "over 50"}, "electron_density_of_states_mass_mₑ": 12, "effective_density_of_conduction_states_at_300_K_per_cm3": 9.9e+20, "conduction_bottom_at": "zone-boundary point k = (1, 0, 0)", "distance_to_the_next_conduction_band_eV": 0.06, "hole_mass_mₑ": 27, "hole_masses_by_direction_mₑ": {"along c": 9.2, "along b": "over 50", "normal to the bc plane": "over 50"}, "hole_density_of_states_mass_mₑ": 11, "effective_density_of_valence_states_at_300_K_per_cm3": 9.4e+20, "valence_top_at": "Γ", "distance_to_the_next_valence_band_eV": 0.01}, "ground_state": {"method": "r²SCAN", "program": "dft", "energy_above_hull_meV_per_atom": 1, "magnetic_order": "none"}, "notes_on_the_results": {"notes": ["Electrons, whose edge lies at the zone-boundary point k = (1, 0, 0): 74 mₑ along b, 87 at 7° from a and 300 at 7° from the normal to the ab plane, with a harmonic mean of 110. Their density-of-states mass, with all bands and valleys, is 11.6 mₑ. At the edge's own wavevector, the next band lies 0.08 eV higher. Among the states within 0.1 eV of the edge, that vertical distance falls to about 0.06 eV.", "The valence band comes within 0.02 eV of its top at the zone-boundary point k = (1, 0, 0) too.", "Holes, whose edge lies at Γ: 9.16 mₑ along c, 380 along b and 1800 normal to the bc plane, with a harmonic mean of 26.7. Their band comes within 0.02 eV of that edge at the zone-boundary point k = (1, 0, 0), where the gap counts as direct. Their density-of-states mass, with all bands and valleys, is 11.2 mₑ. At the edge's own wavevector, the next band lies 0.11 eV lower. Among the states within 0.1 eV of the edge, that vertical distance falls to about 0.01 eV."], "on_the_method": {"known_error": "We have no test on bands as narrow as its electrons' and holes', whose masses depend strongly on the functional, and whose real carriers often hop as small polarons."}}, "run_times": {"this_property": ["r²SCAN single point with band energies, 4 runs (76 atoms, 12 k-points): from 58 s (bands at 17 k-points) to 23 min (bands at 320 k-points) on 16 vCPUs (Intel Xeon), summing to 40 min.", "BoltzTraP2, band interpolation and Boltzmann transport (76 atoms, 14 bands, 75 irreducible k-points): 4 s on 4 vCPUs (AMD EPYC).", "Together these used 11 vCPU-hours."]}}